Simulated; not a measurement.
{"formula": "Pt2AlSn4", "space_group": "R-3m", "property": "orbital make-up of the electronic states", "method": {"name": "r²SCAN, with Löwdin's projections of the states", "program": "our DFT code", "known_error": "In our tests on 61 crystals, our DFT code and VASP agreed within 0.05 eV on a centre and 1 point on a share nine times in ten, but another choice of orbitals often changes a share by 10 to 60% of itself, and typically moves a centre by 0.1 eV, or by 0.3 for an early metal's d and 0.7 for a metal's p."}, "notes": ["Our DFT code projects the states on free atoms' orbitals, made orthogonal by Löwdin's method, and our own script averages over energy, so counts and shares are approximate.", "A shell's centre is the mean energy of the middle 80% of its filled states, over all its element's atoms, and its marks are the means around their 10% and 90% points. Its count includes its share of the bonds, so a formally empty shell has one too.", "Energies are from the Fermi level, and states are counted down to −12 eV, or −17 for Al 3p, Sn 5s and Sn 5p. A shell may have gaps between its marks, so its centre is a mean and needn't be a level. Weight in a distant band can pull a mark far out, and the centre too.", "Densities of states are of both spins, and are converged to about 5%, except beside narrow peaks and in dips. Those at the Fermi level are averaged over about 0.1 eV, so beside a steep edge they take in its tail.", "The rest of the states lies in shells that aren't named, such as most elements' outer s, or in no orbital, as between the atoms. Most metals' empty p shells aren't projected on, so their neighbours' counts and shares take in part of that weight.", "These states are calculated without spin–orbit coupling, which would split Pt 5d and Sn 5p.", "The remaining notes are on the crystal's structure and ground state.", "r²SCAN puts grey tin, the reference for Sn, about 0.1 eV per atom too far below white tin, the metal (against the real difference in Mehl et al., arXiv:2010.07168). So a metal's formation energy can be about 0.1 eV too high for each Sn atom, as our fit to measured intermetallics also finds, with a wide scatter. That changes its energy above the hull only where elemental Sn is a competing phase."], "structure": {"cell": {"a": 4.504, "c": 26.17}, "sites": [["Pt", "6c", 0, 0, 0.0961], ["Al", "3a", 0, 0, 0], ["Sn", "6c", 0, 0, 0.203], ["Sn", "6c", 0, 0, 0.3852]], "relaxed_in": "r²SCAN", "starting_structure": "a calculated one from the Alexandria database"}, "values": {"filled_shells": {"Pt 5d": {"electrons_per_atom": 9.0, "centre_eV": -4.21, "lower_mark_eV": -6.0, "upper_mark_eV": -2.4}, "Al 3p": {"electrons_per_atom": 2.1, "centre_eV": -4.68, "lower_mark_eV": -9.3, "upper_mark_eV": -1.1}, "Sn 5s": {"electrons_per_atom": 1.4, "centre_eV": -7.53, "lower_mark_eV": -10.4, "upper_mark_eV": -2.0}, "Sn 5p": {"electrons_per_atom": 2.5, "centre_eV": -3.75, "lower_mark_eV": -8.1, "upper_mark_eV": -0.8}}, "states_at_the_fermi_level_per_eV_per_atom": 0.23, "mean_states_per_eV_per_atom_in_ranges_from_the_fermi_level": {"−1.5 to 0 eV": 0.38, "−0.3 to 0 eV": 0.23, "0 to 0.3 eV": 0.3, "0 to 1.5 eV": 0.32}, "shares_at_the_fermi_level_percent": {"Sn 5p": 52, "Pt 5d": 15, "Sn 5s": 14, "Al 3p": 7, "the rest": 11}, "states_at_the_fermi_level_per_eV_per_atom_of_its_element": {"Pt 5d": 0.12, "Al 3p": 0.12, "Sn 5s": 0.058, "Sn 5p": 0.21}}, "ground_state": {"method": "r²SCAN", "program": "our DFT code", "energy_above_hull_meV_per_atom": 87, "magnetic_order": "none"}, "notes_on_the_results": {"notes": ["Within 1.5 eV of the Fermi level the density of states, per eV and atom and averaged over about 0.1 eV, is highest (0.48) at −1.35 eV. Within 1.5 eV of the Fermi level it is lowest (0.22) at −0.05 eV."]}, "run_times": {"this_property": ["Our DFT code, r²SCAN single point with density of states (7 atoms, 9×9×9 k-mesh, 17×17×17 k-mesh for the density of states): 16 s on 16 vCPUs (AMD EPYC)."]}}